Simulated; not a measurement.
{"material": "amorphous Si₀.₆B₀.₄O₁.₈ on 4H-SiC", "family": "amorphous insulators on GaN and silicon carbide", "design": {"channel": "4H-SiC", "host": "Si", "guest": "B", "share": 0.4, "nitrogen": 0}, "what": "one cell of amorphous Si₀.₆B₀.₄O₁.₈", "formula": "B18O81Si27", "method": "Quenched from the melt with the learned potential PET-MAD, which also gave the vibrations, and relaxed with its cell in r²SCAN (our DFT code). The gap with vibrations is from one snapshot, so its difference from the gap at rest is noisy. A gap is at Γ. It passes over one filled level for every 20 anions, and up to as many empty ones that are spread over fewer than ten atoms. The optical permittivity is from r²SCAN in VASP.", "check_against_measurements": {"summary": "Barriers for holes were compared with 18 photoemission values from three groups, mostly of simple oxides on GaN. A change of insulator within one group's values was 0.63 eV off, against 1.03 eV for predicting no change, but among the metal oxides alone it was hardly better than predicting no change. Barriers for electrons failed the same check (1.6 eV off, no better than no change), and oxynitrides, the interface's own dipole and the other properties are unchecked.", "properties": {"barrier for holes": {"bar": "missed, with an error in a change of 0.63 eV, where 0.5 was allowed and predicting no change gives 1.03", "least_change_taken_as_resolved": "0.65 eV"}}, "failed": {"barrier for electrons": "an error in a change of 1.63 eV, against a bar of 0.50 and 1.60 for predicting no change"}}, "known_limit": "Against 12 measured cases on GaN and SiC, ten of this method's conduction edges were within about 0.8 eV, as often high as low. MgO's was about 3 eV too low, and that of an oxide of Al and Ti 1.5 eV too high. So a change in the barrier for electrons between insulators was no better than predicting none.", "caveats": ["By our own rule, a cell is partly crystallised if its cations' strongest Bragg peak is over half a perfect crystal's. Glassy ones have 0.15 to 0.4 of it, and some lie between.", "The hybrid's gaps of these glasses can miss those of real films by about 2 eV either way. Silica's is 9.9 eV against a measured 8.9 (Afanas'ev and Stesmans, 2000), and MgO's barriers on GaN are 2.3 eV for holes and 0.1 for electrons, against a measured 1.2 and 2.8 (Supardan and colleagues, 2019)."], "quench_ps": 13.8, "partly_crystallised": false, "density_g_cm3": 1.801, "optical_permittivity_zz": 1.968, "gap_ev": {"r2scan": 6.452, "hse06": 7.498, "dielectric_dependent_pbe0": 10.878, "dielectric_dependent_pbe0_with_vibrations": 10.579}, "cations": {"B": {"anions_around": 2.889, "median_bond_angstrom": 1.368}, "Si": {"anions_around": 4.0, "median_bond_angstrom": 1.617}}, "largest_force_left_ev_angstrom": 0.019, "structure_from_learned_potential": {"lattice_angstrom": [[12.705, 0.0, 0.0], [0.0, 12.705, 0.0], [0.0, 0.0, 12.705]], "sites_fractional": [["B", 0.9467, 0.7297, 0.4068], ["Si", 0.8739, 0.561, 0.2794], ["O", 0.5093, 0.4587, 0.7514], ["O", 0.1244, 0.422, 0.9054], ["Si", 0.9255, 0.6303, 0.7936], ["B", 0.1397, 0.1423, 0.4692], ["O", 0.8027, 0.6146, 0.7619], ["Si", 0.5809, 0.869, 0.1924], ["O", 0.9581, 0.2119, 0.3157], ["O", 0.9462, 0.8366, 0.3883], ["O", 0.8409, 0.8261, 0.011], ["O", 0.3528, 0.8418, 0.9772], ["Si", 0.8663, 0.9148, 0.324], ["O", 0.0861, 0.3806, 0.2866], ["B", 0.6776, 0.5496, 0.1651], ["O", 0.8858, 0.1602, 0.1597], ["B", 0.8388, 0.1223, 0.0717], ["O", 0.3861, 0.059, 0.5892], ["Si", 0.4078, 0.7682, 0.0664], ["O", 0.2473, 0.509, 0.0204], ["O", 0.3038, 0.2183, 0.637], ["O", 0.4794, 0.61, 0.3181], ["Si", 0.574, 0.7023, 0.5799], ["O", 0.9441, 0.7353, 0.861], ["O", 0.5966, 0.9715, 0.2701], ["O", 0.2909, 0.7158, 0.7019], ["O", 0.5535, 0.9146, 0.4573], ["O", 0.9272, 0.3321, 0.8838], ["Si", 0.709, 0.7003, 0.7624], ["O", 0.7587, 0.9211, 0.3934], ["O", 0.324, 0.036, 0.8973], ["Si", 0.0056, 0.0209, 0.818], ["O", 0.1093, 0.515, 0.5848], ["O", 0.6618, 0.8812, 0.0961], ["O", 0.1456, 0.2273, 0.4058], ["B", 0.7965, 0.1723, 0.6758], ["Si", 0.3919, 0.9289, 0.8931], ["O", 0.3965, 0.881, 0.7771], ["O", 0.9046, 0.5207, 0.5444], ["Si", 0.4873, 0.4974, 0.2601], ["O", 0.7913, 0.2094, 0.777], ["O", 0.3226, 0.6855, 0.1149], ["Si", 0.4635, 0.4905, 0.6342], ["Si", 0.6442, 0.9756, 0.3915], ["Si", 0.8727, 0.2169, 0.8759], ["O", 0.3071, 0.8891, 0.5901], ["O", 0.9848, 0.3465, 0.4655], ["B", 0.1492, 0.1186, 0.1013], ["O", 0.2002, 0.3804, 0.6846], ["B", 0.9219, 0.1299, 0.2572], ["O", 0.647, 0.6025, 0.0774], ["Si", 0.0081, 0.1222, 0.6185], ["O", 0.8079, 0.0205, 0.0657], ["O", 0.9109, 0.0322, 0.3027], ["O", 0.4376, 0.799, 0.3664], ["O", 0.6193, 0.4288, 0.4521], ["O", 0.0445, 0.0994, 0.4987], ["O", 0.4013, 0.6211, 0.8165], ["Si", 0.2023, 0.2545, 0.7044], ["O", 0.5457, 0.5807, 0.5993], ["B", 0.6664, 0.1582, 0.526], ["O", 0.9689, 0.136, 0.856], ["O", 0.9857, 0.5495, 0.219], ["O", 0.6068, 0.4847, 0.216], ["B", 0.5115, 0.4129, 0.4473], ["B", 0.5584, 0.6071, 0.0187], ["O", 0.5015, 0.6981, 0.0169], ["Si", 0.042, 0.2909, 0.365], ["B", 0.3517, 0.9705, 0.5356], ["O", 0.7098, 0.1379, 0.6219], ["O", 0.6107, 0.763, 0.2592], ["O", 0.8543, 0.459, 0.3527], ["O", 0.6563, 0.0897, 0.4441], ["O", 0.8215, 0.1894, 0.9885], ["O", 0.7818, 0.3555, 0.5159], ["O", 0.7781, 0.5654, 0.1969], ["O", 0.512, 0.9628, 0.9255], ["O", 0.0893, 0.4294, 0.086], ["O", 0.0245, 0.419, 0.7221], ["O", 0.3734, 0.9584, 0.4312], ["O", 0.1245, 0.0123, 0.8661], ["O", 0.4547, 0.4064, 0.5397], ["O", 0.8802, 0.6679, 0.3482], ["Si", 0.3664, 0.8147, 0.6733], ["O", 0.6055, 0.6451, 0.8122], ["Si", 0.2141, 0.0989, 0.8938], ["Si", 0.5351, 0.7173, 0.3508], ["Si", 0.006, 0.5931, 0.5719], ["O", 0.4626, 0.4113, 0.3515], ["O", 0.6898, 0.0192, 0.8575], ["O", 0.9225, 0.9351, 0.856], ["Si", 0.292, 0.5612, 0.1304], ["Si", 0.0085, 0.4222, 0.8492], ["O", 0.4736, 0.7722, 0.6175], ["O", 0.193, 0.146, 0.0129], ["O", 0.9919, 0.6452, 0.6865], ["O", 0.6026, 0.7075, 0.4568], ["O", 0.2301, 0.0995, 0.5094], ["O", 0.9583, 0.5362, 0.8717], ["O", 0.7521, 0.8026, 0.8257], ["O", 0.8909, 0.168, 0.623], ["O", 0.6772, 0.737, 0.6447], ["B", 0.6775, 0.348, 0.4923], ["B", 0.3084, 0.131, 0.577], ["O", 0.218, 0.2039, 0.8218], ["O", 0.4617, 0.8517, 0.1483], ["Si", 0.513, 0.5587, 0.8325], ["O", 0.0143, 0.0173, 0.6909], ["B", 0.4549, 0.8914, 0.4163], ["O", 0.109, 0.0937, 0.185], ["B", 0.1124, 0.4394, 0.6619], ["B", 0.604, 0.9908, 0.8893], ["Si", 0.8624, 0.8282, 0.887], ["B", 0.1546, 0.4539, 0.004], ["O", 0.0924, 0.2079, 0.6619], ["O", 0.1967, 0.5474, 0.2154], ["O", 0.5306, 0.5247, 0.9538], ["O", 0.6253, 0.2561, 0.5069], ["O", 0.3491, 0.5458, 0.6526], ["B", 0.3433, 0.6247, 0.7254], ["O", 0.837, 0.8658, 0.2099], ["Si", 0.8811, 0.4205, 0.4708], ["O", 0.3976, 0.4978, 0.1688], ["Si", 0.0891, 0.477, 0.2051], ["Si", 0.7885, 0.9001, 0.0979], ["O", 0.0123, 0.6857, 0.4827]]}, "structure_after_r2scan": {"lattice_angstrom": [[12.58, -0.717, -0.567], [-0.717, 12.852, 0.446], [-0.567, 0.446, 12.902]], "sites_fractional": [["B", 0.9682, 0.7371, 0.4287], ["Si", 0.873, 0.5794, 0.2875], ["O", 0.4633, 0.466, 0.7545], ["O", 0.108, 0.4095, 0.9318], ["Si", 0.911, 0.6008, 0.8053], ["B", 0.1098, 0.1469, 0.473], ["O", 0.7846, 0.5974, 0.7676], ["Si", 0.6094, 0.8679, 0.1854], ["O", 0.9401, 0.2208, 0.2972], ["O", 0.9756, 0.8445, 0.409], ["O", 0.8705, 0.795, 0.0346], ["O", 0.3707, 0.8387, 0.9552], ["Si", 0.8998, 0.9159, 0.3311], ["O", 0.0687, 0.4004, 0.2948], ["B", 0.6637, 0.5665, 0.1851], ["O", 0.8491, 0.1323, 0.1627], ["B", 0.8443, 0.0917, 0.0677], ["O", 0.3837, 0.1054, 0.5402], ["Si", 0.4196, 0.7712, 0.0555], ["O", 0.2303, 0.5186, 0.0359], ["O", 0.2938, 0.2214, 0.6245], ["O", 0.4598, 0.6266, 0.3411], ["Si", 0.5734, 0.7156, 0.5872], ["O", 0.9428, 0.6883, 0.8901], ["O", 0.6371, 0.9732, 0.2511], ["O", 0.2925, 0.7401, 0.675], ["O", 0.5908, 0.9337, 0.4425], ["O", 0.925, 0.2883, 0.8732], ["Si", 0.7042, 0.6847, 0.7771], ["O", 0.7917, 0.9227, 0.3892], ["O", 0.3378, 0.0294, 0.8728], ["Si", 0.0015, 0.9991, 0.8178], ["O", 0.1146, 0.5257, 0.6165], ["O", 0.6962, 0.8651, 0.1016], ["O", 0.1206, 0.239, 0.4148], ["B", 0.7838, 0.1571, 0.6646], ["Si", 0.4102, 0.934, 0.8751], ["O", 0.4205, 0.894, 0.7623], ["O", 0.9129, 0.5086, 0.5489], ["Si", 0.4722, 0.5203, 0.2853], ["O", 0.7735, 0.1684, 0.7678], ["O", 0.3237, 0.7002, 0.1116], ["Si", 0.4334, 0.507, 0.6335], ["Si", 0.6864, 0.9839, 0.3731], ["Si", 0.8617, 0.1727, 0.8691], ["O", 0.3391, 0.9231, 0.5719], ["O", 0.9611, 0.3411, 0.4586], ["B", 0.1575, 0.1379, 0.0613], ["O", 0.2058, 0.3774, 0.6849], ["B", 0.9154, 0.1274, 0.2527], ["O", 0.6251, 0.5741, 0.0835], ["Si", 0.99, 0.117, 0.6226], ["O", 0.8685, 0.9923, 0.0582], ["O", 0.9488, 0.0357, 0.3008], ["O", 0.4495, 0.8238, 0.3613], ["O", 0.589, 0.4056, 0.4963], ["O", 0.0119, 0.103, 0.5035], ["O", 0.384, 0.6335, 0.8014], ["Si", 0.2076, 0.2511, 0.6996], ["O", 0.5315, 0.5932, 0.6045], ["B", 0.6805, 0.1554, 0.4882], ["O", 0.9525, 0.0955, 0.861], ["O", 0.9764, 0.568, 0.2246], ["O", 0.5959, 0.5248, 0.2586], ["B", 0.4831, 0.4139, 0.4698], ["B", 0.5357, 0.5957, 0.024], ["O", 0.5003, 0.6923, 0.0244], ["Si", 0.0203, 0.3004, 0.3646], ["B", 0.3799, 0.0058, 0.5094], ["O", 0.6976, 0.1354, 0.5944], ["O", 0.6123, 0.766, 0.2681], ["O", 0.8417, 0.4716, 0.3552], ["O", 0.7153, 0.1003, 0.4133], ["O", 0.8117, 0.1506, 0.9805], ["O", 0.7649, 0.3566, 0.5131], ["O", 0.7694, 0.5974, 0.2084], ["O", 0.5322, 0.9822, 0.9163], ["O", 0.0579, 0.4554, 0.0931], ["O", 0.036, 0.3995, 0.7365], ["O", 0.419, 0.9888, 0.4187], ["O", 0.1299, 0.0139, 0.8493], ["O", 0.4172, 0.4219, 0.5471], ["O", 0.9031, 0.6751, 0.3621], ["Si", 0.3834, 0.8369, 0.655], ["O", 0.5935, 0.6329, 0.8207], ["Si", 0.2349, 0.0907, 0.8812], ["Si", 0.5326, 0.735, 0.3598], ["Si", 0.0087, 0.5904, 0.5954], ["O", 0.4442, 0.4229, 0.3675], ["O", 0.7185, 0.9722, 0.8643], ["O", 0.9519, 0.8891, 0.8654], ["Si", 0.2825, 0.5775, 0.1391], ["Si", 0.9998, 0.3942, 0.8535], ["O", 0.4838, 0.7904, 0.6105], ["O", 0.2315, 0.1165, 0.0042], ["O", 0.9804, 0.6277, 0.7056], ["O", 0.6044, 0.7285, 0.4687], ["O", 0.1992, 0.1003, 0.5078], ["O", 0.9316, 0.4903, 0.8637], ["O", 0.7625, 0.7695, 0.8546], ["O", 0.8829, 0.1709, 0.6275], ["O", 0.6788, 0.7427, 0.6639], ["B", 0.6576, 0.3342, 0.4868], ["B", 0.292, 0.1447, 0.5572], ["O", 0.2429, 0.203, 0.8163], ["O", 0.4891, 0.8579, 0.1275], ["Si", 0.4815, 0.5604, 0.834], ["O", 0.9831, 0.0066, 0.6916], ["B", 0.4847, 0.9146, 0.407], ["O", 0.0892, 0.1575, 0.1159], ["B", 0.1197, 0.4354, 0.679], ["B", 0.6282, 0.9765, 0.8885], ["Si", 0.8817, 0.7877, 0.9119], ["B", 0.1318, 0.4613, 0.021], ["O", 0.0895, 0.1956, 0.6688], ["O", 0.1892, 0.5671, 0.2196], ["O", 0.4864, 0.5241, 0.956], ["O", 0.6219, 0.2369, 0.4552], ["O", 0.3306, 0.573, 0.6321], ["B", 0.3319, 0.6461, 0.7037], ["O", 0.8719, 0.8565, 0.2241], ["Si", 0.8709, 0.4191, 0.4699], ["O", 0.3861, 0.5177, 0.1843], ["Si", 0.0717, 0.498, 0.2098], ["Si", 0.827, 0.8771, 0.1045], ["O", 0.0238, 0.6931, 0.5145]]}, "run_times": ["r²SCAN and HSE06 on the channel's crystal in our DFT code (8 atoms): 8 s on 16 vCPUs (Intel Xeon).", "melt, quench and vibrations of the glass with PET-MAD, 6 runs (126 atoms): 2,717 to 3,313 s each on 4 vCPUs (AMD EPYC).", "r²SCAN relaxation of the glass in our DFT code, 6 runs (126 atoms): 132 to 753 s each on 16 vCPUs (AMD EPYC, Intel Xeon).", "levels of the glass in our DFT code, once with HSE06 and twice with dielectric-dependent PBE0, 6 runs (126 atoms): 256 to 640 s each on 16 vCPUs (AMD EPYC, Intel Xeon).", "melt and quench of the insulator on the channel with PET-MAD, 10 runs (292 atoms): 776 to 1,796 s each on 16 vCPUs (AMD EPYC, Intel Xeon).", "r²SCAN relaxation of the stack in our DFT code, 10 runs (388 atoms): 142 to 260 s each on 16 vCPUs (AMD EPYC, Intel Xeon)."]}